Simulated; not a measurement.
{"formula": "CdFePa2O8", "space_group": "I-4", "property": "refractive index and optical absorption", "method": {"name": "r²SCAN by independent particles, moved to HSE06's gap, without excitons, local fields, phonons or spin–orbit coupling", "program": "dft", "known_error": "We have no test on magnets, and in our tests on 54 other crystals with direct gaps over 1.2 eV, it missed the refractive index measured below the gap by 3% on average."}, "notes": ["In a magnet one shift for all transitions is crude, and those within an ion's own shell, which colour many such crystals, are missing. If p, d or f levels of Pa form a band edge, spin–orbit coupling mixes them, which can brighten a weak or forbidden transition, though not one that parity forbids, and can shrink the spread between polarisations. r²SCAN misplaces the f levels of Pa, so the transitions from or to them are unreliable.", "Spin–orbit coupling, which is left out, narrows the band gap by an estimated 0.11 eV, and may move the onsets by as much.", "The onsets share the error of HSE06's gap. In our tests on 44 magnetic insulators of 3d metals, HSE06 missed the measured gap, mostly an edge of absorption, by 0.7 eV on average, and was usually too wide.", "The remaining notes are on the crystal's structure and ground state.", "Few compounds of Pa have been made, so a missing competing phase is likelier than usual.", "With spin–orbit coupling a gap in r²SCAN is usually too narrow, so it needn't be nearer the real one than the gap without.", "r²SCAN can choose the wrong magnetic order, or give one to a crystal that really has none."], "caution": "Some of these results are doubtful; see the notes after them.", "structure": {"cell": {"a": 5.32, "c": 10.865}, "sites": [["Cd", "2a", 0, 0, 0], ["Fe", "2c", 0, 0.5, 0.25], ["Pa", "2b", 0, 0, 0.5], ["Pa", "2d", 0, 0.5, 0.75], ["O", "8g", 0.1778, 0.2547, 0.325], ["O", "8g", 0.1843, 0.31, 0.588]], "relaxed_in": "r²SCAN", "starting_structure": "a calculated one from the Alexandria database"}, "values": {"refractive_index_at_long_wavelengths": 2.46, "electronic_permittivity": 6.07, "refractive_index_at_589_nm": 2.71, "birefringence_at_long_wavelengths": 0.094, "birefringence_at_589_nm": 0.354, "abbe_number": null, "onset_of_direct_absorption_at_1_per_μm_eV": 1.82, "onset_above_band_gap_eV": 0.08, "onset_of_direct_absorption_at_10_per_μm_eV": 1.99, "direct_absorption_at_589_nm_per_μm": 6.9, "efficiency_of_an_ideal_solar_cell_0.5_μm_thick_by_direct_absorption_percent": 25.0}, "ground_state": {"method": "r²SCAN", "program": "dft", "energy_above_hull_meV_per_atom": 91, "magnetic_order": "antiferromagnetic"}, "notes_on_the_results": {"notes": ["Every transition is moved up by 0.88 eV, which makes the least direct gap 1.80 eV, as in HSE06. The band gap in HSE06 is 1.75 eV, and without phonons nothing is absorbed between the two.", "The transition across r²SCAN's least direct gap is weak: its Kane energy 2|p|²/m is 0.01 eV, as a mean over polarisations (0.01 across c and 0.02 along c). No transition at that point up to 3.0 eV higher has a mean Kane energy of 1 eV.", "Some polarisation reaches 1 per μm at 1.81 eV, and at 1.91 eV all of them do, a spread of 0.10 eV.", "Up to 9 eV, the mean ε₂, smoothed by 0.1 eV, has peaks of 2.4 at 2.3 eV and 6.9 at 4.9 eV.", "Light of 589 nm lies above the direct gap, so the index there is the real part of a complex one, which we haven't tested and which can change fast with the wavelength. The mean index doesn't rise from 656 nm to 486, where it is 2.89 and 2.46, so it has no Abbe number.", "Sunlight (AM1.5G) offers 21.2 mA/cm² above the band gap of 1.75 eV, of which a film 500 nm thick on a mirror, with no reflection at its front, absorbs 18.8 by direct transitions. With only the radiative loss of a perfect absorber with that gap, a film's efficiency would be 25.0%.", "The order of its spins splits polarisations that the given structure makes alike, so the spread of the onsets is unsure, and the birefringence may owe something to that order.", "The remaining notes are on the crystal's structure and ground state.", "Without a U, the gap in r²SCAN of a compound with moments on an open d shell can be several times too narrow."]}, "run_times": {"this_property": ["HSE06 single point with band energies (24 atoms, 24 k-points, bands at 8 k-points, spin-polarised): 8.1 min on 16 vCPUs (AMD EPYC).", "r²SCAN single point with independent-particle optics, 2 runs (24 atoms, 128 k-points, spin-polarised): 2.1 min (1 k-point for the optics, 89 empty bands) and 30 min (126 empty bands, k·p interpolation between the k-points) on 16 vCPUs (AMD EPYC).", "Together these used 11 vCPU-hours."]}}